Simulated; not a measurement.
{"formula": "NaSeH", "space_group": "R3m", "property": "refractive index and optical absorption", "method": {"name": "r²SCAN by independent particles, moved to HSE06's gap, without excitons, local fields, phonons or spin–orbit coupling", "program": "dft", "known_error": "In our tests on 54 crystals with direct gaps over 1.2 eV, it missed the refractive index measured below the gap by 3% on average, while Abbe numbers were about a quarter too high, and absorption near the edge was often only half the measured."}, "notes": ["The onsets share the error of HSE06's gap. In our tests on 150 semiconductors to which it gave 1 to 4 eV, HSE06 missed the measured gap by 0.3 eV on average, and was up to about 1 eV too narrow in ionic ones.", "The remaining notes are on the crystal's structure and ground state.", "The gap in r²SCAN is typically 20 to 30% too narrow, by our tests."], "caution": "Some of these results are doubtful; see the notes after them.", "values": {"refractive_index_at_long_wavelengths": 1.92, "electronic_permittivity": 3.67, "refractive_index_at_589_nm": 1.99, "refractive_index_at_589_nm_by_polarisation": {"across c": 1.98, "along c": 1.99}, "birefringence_at_long_wavelengths": 0.03, "birefringence_at_589_nm": 0.01, "abbe_number": 17, "onset_of_direct_absorption_at_1_per_μm_eV": 3.57, "onset_above_band_gap_eV": 0.02, "onset_of_direct_absorption_at_10_per_μm_eV": 4.49, "direct_absorption_at_589_nm_per_μm": 0, "efficiency_of_an_ideal_solar_cell_0.5_μm_thick_by_direct_absorption_percent": 1.0}, "structure": {"cell": {"a": 4.633, "c": 9.366}, "sites": [["Na", "3a", 0, 0, 0], ["H", "3a", 0, 0, 0.3517], ["Se", "3a", 0, 0, 0.5087]], "relaxed_in": "r²SCAN", "starting_structure": "a calculated one from the Alexandria database"}, "ground_state": {"method": "r²SCAN", "program": "dft", "energy_above_hull_meV_per_atom": 0, "magnetic_order": "none"}, "notes_on_the_results": {"notes": ["Every transition is moved up by 0.36 eV, which makes the least direct gap 3.54 eV, as in HSE06. That is also its band gap.", "The transition across r²SCAN's least direct gap, at Γ, is allowed: its Kane energy 2|p|²/m is 6.25 eV, as a mean over polarisations (9.4 across c and 0.00 along c). That is summed over the 2 transitions within about 0.03 eV of the lowest.", "Some polarisation reaches 1 per μm at 3.55 eV, and at 4.65 eV all of them do, a spread of 1.09 eV. By axis, it is first reached at 3.55 eV across c and 4.65 eV along c.", "Up to 11 eV, the mean ε₂, smoothed by 0.1 eV, has peaks of 5.6 at 5.8 eV, 4.2 at 7.7 eV, 5.3 at 8.2 eV and 6.0 at 9.6 eV.", "Spin–orbit coupling, which is left out, narrows the least direct gap by 0.13 eV, and may move the onsets by as much."]}, "run_times": {"this_property": ["HSE06 single point with band energies (3 atoms, 80 k-points, bands at 2 k-points): 7 s on 16 vCPUs (Intel Xeon).", "r²SCAN single point with independent-particle optics (3 atoms, 7×7×7 k-mesh, 26 bands, k·p interpolation between the k-points): 8 s on 4 vCPUs (AMD EPYC).", "r²SCAN single point with independent-particle optics (3 atoms, 7×7×7 k-mesh, 1 k-point for the optics, 7 empty bands): 3 s on 4 vCPUs (AMD EPYC).", "Together these used 2.6 vCPU-minutes."]}}